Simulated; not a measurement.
{"formula": "La2ScZn", "space_group": "Imm2", "property": "magnetic moments under pressure", "method": {"name": "r²SCAN, from cells of slightly less and more volume with the shape and atoms relaxed, at 0 K", "program": "dft", "known_error": "In our tests of r²SCAN on three strongly magnetic metals, the net moment's fall with pressure was within 12% of the measured one in two of them, but three times too small in YFe₂, and in 29 crystals whose d ln m/d ln V was 1 or more, another meta-GGA found no magnetic order in half, and typically differed by a factor of two in the rest."}, "caution": "The crystal's structure or ground state is in some doubt; see the notes after the results.", "values": {"log_moment_slope_with_log_volume": 4.37, "hydrostatic_bulk_modulus_GPa": 39.2}, "structure": {"cell": {"a": 3.689, "b": 5.436, "c": 11.29}, "sites": [["La", "2a", 0, 0, 0], ["La", "2b", 0, 0.5, 0.2077], ["Sc", "2a", 0, 0, 0.4221], ["Zn", "2b", 0, 0.5, 0.7378]], "relaxed_in": "r²SCAN", "starting_structure": "a calculated one from the Alexandria database"}, "ground_state": {"method": "r²SCAN", "program": "dft", "energy_above_hull_meV_per_atom": 56, "magnetic_order": "antiferromagnetic", "kind_of_order_is_decided_in_this_method": false}, "notes_on_the_results": {"notes": ["With 2% less and more volume (steps of 0.02 in ln V), and the shape and atoms relaxed, in the same magnetic order, the pressure changes by +0.81 and −0.76 GPa, which is a bulk modulus of 39.2 GPa. Each 1% of volume changes a by 0.31%, b by 0.29% and c by 0.39%.", "The integral of the spin density's size, which is 0.18 μB per atom, changes by −9.26% when squeezed and by +8.24% when stretched, so d ln m/d ln V is 4.37.", "The remaining notes are on the crystal's structure and ground state.", "The magnetic order is undecided, since the lowest states are too close to rank with confidence. Only some starts reach its moments, and DFT often gives such a metal moments that the real one lacks, so this one's may not be real."]}, "run_times": {"this_property": ["r²SCAN relaxation in a fixed cell, 7 runs (8 atoms, 432 k-points, spin-polarised): from 40 s (1 step) to 3.0 min (4 steps) on 16 vCPUs, summing to 13 min."]}}